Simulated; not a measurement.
{"formula": "BaNp2S4", "space_group": "Cmcm", "property": "relaxed structure and formation energy", "method": {"name": "r²SCAN+rVV10", "program": "dft", "known_error": "On compounds of Pa to Cm in our tests, with or without rVV10, it missed over 50 measured formation enthalpies by 0.07 to 0.08 eV per atom and 147 volumes by 2.2% on average."}, "notes": ["A learned potential took the relaxation's first steps, and DFT finished it. No distortion of lower symmetry was looked for, except any that an order of spins or orbitals brings, so the crystal may be unstable against one.", "The values with spin–orbit coupling rest on a further run, with no atom moved and the spins started along c. All the others leave it out. With Pa to Cm we haven't tested the coupling's effect on the formation energy against measurement, and it can differ much between functionals and between programs.", "The hull is built from a list of measured and predicted phases of these elements, in the same method. Most of those were relaxed by a learned potential and then loosely by DFT, which in a few left the potential's cell as it was.", "In our tests the cohesive energies of Th to Cm missed by up to 1 eV per atom.", "A label such as S1 counts that element's sites, in the structure's order.", "The formation energy is relative to bcc Ba, α-Np and orthorhombic S₈.", "Our list of phases has no other structure of this formula, so none was compared.", "A partly filled 5f shell has several states in r²SCAN, and a calculation can end in one that is up to 0.1 eV per atom above the lowest, with another gap and another ranking of the magnetic orders.", "The moments on neptunium are the spins alone, without the orbital moment, which opposes the spin and is usually as large or larger. The real moments on neptunium, and their order, may be quite different, or they may vanish.", "Neptunium has no stable isotope, so this crystal is radioactive.", "r²SCAN+rVV10 can give a metal moments that are too large, or that the real one lacks, and can choose the wrong order."], "caution": "Some of these results are doubtful; see the notes after them.", "values": {"formation_energy_eV_per_atom": -2.2, "energy_above_hull_meV_per_atom": 26, "cohesive_energy_eV_per_atom": 5.68, "band_gap_eV": 0.0, "states_at_fermi_level_per_eV_per_atom": 0.07, "unenhanced_sommerfeld_coefficient_mJ_per_K2_per_mol_of_atoms": 0.17, "density_g_per_cm3": 6.46, "volume_Å3_per_atom": 27.14, "magnetic_order": "ferromagnetic", "kind_of_order_is_decided_in_this_method": false, "net_moment_μB_per_formula_unit": 8.0, "formation_energy_with_spin_orbit_eV_per_atom": -2.104, "band_gap_with_spin_orbit_eV": 0.0, "states_at_fermi_level_with_spin_orbit_per_eV_per_atom": 0.15, "dimensions_of_bonding": 3, "is_polar": false, "nearest_neighbours_Å": {"Np–S": 2.72, "Ba–S": 3.07}, "neighbours": {"Ba": "8 S (2 at 3.07, 4 at 3.23 and 2 at 3.73 Å)", "Np": "6 S at 2.72 to 2.88 Å [NpS₆ octahedron, angles 83 to 94°]", "S1": "4 Np at 2.88 Å and 2 Ba at 3.73 Å", "S2": "2 Np at 2.72 Å (135° apart) and 2 Ba at 3.07 Å", "S3": "3 Np (1 at 2.80 and 2 at 2.81 Å) and 2 Ba at 3.23 Å"}, "lowest_mixture_of_other_formulas": [{"formula": "Np2S3", "space_group": "Pnma", "share_of_atoms": 0.714, "formation_energy_eV_per_atom": -2.137, "structure_is_from": "the Materials Project"}, {"formula": "BaS", "space_group": "Fm-3m", "share_of_atoms": 0.286, "formation_energy_eV_per_atom": -2.448, "structure_is_from": "the Materials Project"}], "energy_above_that_mixture_meV_per_atom": 26}, "structure": {"cell": {"a": 4.121, "b": 13.518, "c": 13.643}, "sites": [["Ba", "4c", 0, 0.1122, 0.25], ["Np", "8f", 0, 0.3672, 0.0661], ["S", "4a", 0, 0, 0], ["S", "4c", 0, 0.4442, 0.25], ["S", "8f", 0, 0.2659, 0.6131]], "relaxed_in": "r²SCAN+rVV10", "before_relaxation": {"source": "a calculated one from the Alexandria database", "left_out_as_compressed": true, "compared_with": "the relaxed cell, which is over 3% larger"}}, "notes_on_the_results": {"notes": ["The states at the Fermi level are averaged over about 0.1 eV. Its bands overlap so little that this average may be what gives it most of them, so they and the Sommerfeld coefficient are only rough.", "Through its 8 S, Ba shares faces with 2 Ba, edges with 10 Np, and corners with 2 Ba and 4 Np. Through its 6 S, Np shares edges with 5 Ba and 5 Np, and corners with 2 Ba and 3 Np (Np–S–Np 135 to 180°).", "The magnetic order is undecided, since the lowest states are too close to rank with confidence.", "It has no gap, as the valence and conduction bands overlap, by at least 0.09 eV. r²SCAN puts the filled 5f levels of neptunium too high and the empty ones too low, which can close a gap, and then makes its magnetic order unreliable.", "With spin–orbit coupling it has no gap, as the valence and conduction bands, of both spins together, overlap by at least 0.05 eV. Without it there is none, as they overlap by at least 0.09 eV. The two overlaps come from different k-points, so a change in them needn't all be the coupling's.", "Its bands, in r²SCAN+rVV10, touch or overlap only slightly, and that functional can close a real gap."]}, "run_times": {"relaxation_and_ground_state": ["The learned potential PET-OMat, first guess at the structure, which DFT may not use (14 atoms): 16 s on 4 vCPUs (AMD EPYC).", "r²SCAN+rVV10 single point (14 atoms, 24 k-points, spin-polarised): 2.8 min on 4 vCPUs (Intel Xeon).", "r²SCAN+rVV10 single point, 15 runs (spin-polarised): from 51 s (14 atoms, 96 k-points, light settings) to 18 min (28 atoms, 48 k-points, light settings) on 16 vCPUs, summing to 54 min.", "r²SCAN+rVV10 relaxation (14 atoms, 108 k-points, spin-polarised, 9 steps): 5.9 min on 16 vCPUs (Intel Xeon).", "r²SCAN+rVV10 single point with band energies, 4 runs (14 atoms, 240 k-points, spin-polarised): from 1.8 min to 2.8 min (both of those: bands at 11 k-points) on 16 vCPUs (Intel Xeon), summing to 9.3 min.", "r²SCAN+rVV10 single point with density of states (14 atoms, 96 k-points, 768-point k-mesh for the density of states, spin-polarised): 1.9 min on 16 vCPUs (Intel Xeon).", "r²SCAN+rVV10+SOC single point with density of states (14 atoms, 96 k-points, 768-point k-mesh for the density of states): 19 min on 16 vCPUs (Intel Xeon).", "r²SCAN+rVV10+SOC single point with band energies (14 atoms, 96 k-points, bands at 15 k-points): 9.0 min on 16 vCPUs (Intel Xeon).", "Together these used 27 vCPU-hours."]}}